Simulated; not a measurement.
{"formula": "CsCa(NO2)3", "space_group": "R3", "property": "Seebeck coefficient against doping and temperature", "of": {"carriers": "holes"}, "method": {"name": "Boltzmann equation at a constant relaxation time, on r²SCAN's bands with spin–orbit coupling", "program": "The DFT code and BoltzTraP2 26.3.1", "known_error": "In our only tests with gaps over 1 eV in r²SCAN, on three oxides and TiCoSb, whose gaps reach 2.2 eV, it fell short of all 14 measured coefficients, typically by a third."}, "notes": ["BoltzTraP2 interpolated the bands from 49 k-points that symmetry leaves distinct, and misses further points near the edges by about 1 meV.", "Each mass is that of one parabolic band with as many holes and the same conductivity or Seebeck coefficient.", "The values without an axis are for grains of all orientations side by side.", "While one sign of carrier conducts, the coefficient depends on how the relaxation time changes with energy, and not on its length. The second set of values has scattering in proportion to the density of states, which in doped crystals missed measurements by more, nearly always falling short, and sometimes had the wrong sign.", "Doping only moves the Fermi level in the static crystal's bands, which is crude at 10²¹ per cm³. Phonon drag and polarons are left out, and whether the crystal can be so doped or so heated isn't calculated.", "The remaining notes are on the crystal's structure and ground state.", "The gap in r²SCAN is typically 20 to 30% too narrow, by our tests."], "caution": "Some of these results are doubtful; see the notes after them.", "structure": {"cell": {"a": 7.803, "c": 9.616}, "sites": [["Cs", "3a", 0, 0, 0], ["Ca", "3a", 0, 0, 0.4661], ["N", "9b", 0.1744, 0.7939, 0.3122], ["O", "9b", 0.0088, 0.7756, 0.2835], ["O", "9b", 0.104, 0.3608, 0.4178]], "relaxed_in": "r²SCAN", "starting_structure": "a calculated one from the Materials Project"}, "values": {"net_doping_per_cm3": [1e+18, 1e+19, 1e+20, 1e+21], "seebeck_coefficient_microvolt_per_K": {"300 K": [789, 591, 393, 197], "600 K": [835, 637, 438, 239], "900 K": [862, 664, 465, 266]}, "seebeck_coefficient_with_scattering_by_density_of_states_microvolt_per_K": {"300 K": [742, 544, 348, 171], "600 K": [839, 641, 443, 249], "900 K": [889, 691, 493, 297]}, "seebeck_coefficient_by_axis_microvolt_per_K": {"a": {"300 K": [774, 576, 378, 183], "600 K": [827, 629, 431, 232], "900 K": [864, 666, 467, 270]}, "c": {"300 K": [799, 600, 402, 206], "600 K": [839, 641, 442, 242], "900 K": [861, 662, 464, 264]}}, "conductivity_over_relaxation_time_1e18_per_ohm_m_s": {"300 K": [0.0037, 0.037, 0.37, 3.4], "600 K": [0.0026, 0.025, 0.25, 2.4], "900 K": [0.0021, 0.021, 0.2, 2.0]}, "conductivity_over_relaxation_time_by_axis_1e18_per_ohm_m_s": {"a": {"300 K": [0.0022, 0.022, 0.22, 2.0], "600 K": [0.0014, 0.014, 0.14, 1.3], "900 K": [0.0011, 0.011, 0.11, 1.1]}, "c": {"300 K": [0.0066, 0.066, 0.66, 6.2], "600 K": [0.0049, 0.048, 0.48, 4.6], "900 K": [0.0039, 0.039, 0.39, 3.8]}}, "fermi_level_below_the_valence_band_top_eV": {"300 K": [-0.18, -0.12, -0.06, 0.01], "600 K": [-0.41, -0.29, -0.17, -0.05], "900 K": [-0.65, -0.47, -0.3, -0.11]}, "conductivity_mass_in_electron_masses": {"300 K": [7.6, 7.7, 7.7, 8.3], "600 K": [11, 11, 11, 12], "900 K": [14, 14, 14, 14]}, "seebeck_mass_in_electron_masses": {"300 K": [9.9, 9.9, 9.8, 9.4], "600 K": [7.0, 7.0, 7.0, 6.7], "900 K": [5.8, 5.8, 5.8, 5.6]}, "highest_power_factor_over_relaxation_time_1e10_W_per_m_K2_s": {"300 K": 13, "600 K": 14, "900 K": 14}, "doping_at_that_power_factor_per_cm3": {"300 K": 1e+21, "600 K": 1e+21, "900 K": 1e+21}, "seebeck_coefficient_at_that_power_factor_microvolt_per_K": {"300 K": 197, "600 K": 239, "900 K": 266}, "gap_of_these_bands_eV": 3.11}, "ground_state": {"method": "r²SCAN", "program": "dft", "energy_above_hull_meV_per_atom": 108, "magnetic_order": "none"}, "notes_on_the_results": {"notes": ["The holes are so heavy that they may hop rather than move in bands, which the calculation assumes.", "The bands have a gap of 3.11 eV, against a gap of 3.11 eV without spin–orbit coupling.", "Within 0.3 eV of their top, the valence bands have maxima at a point near k = (0.01, 0, 0.89) (2 valleys) and at the zone-boundary point k = (0, 0, 1.5) (one valley, shared by 3 bands of one spin, 0.15 eV lower). Here k is in the reciprocal axes of the conventional cell. Valleys with a barrier of under 15 meV between them count as one. Where the coupling parts the spins, a valley that is named for a point may lie beside it.", "The highest power factor is sought among the dopings of 10¹⁷ to 10²¹ per cm³ that give the coefficient the carriers' own sign, and leave the Fermi level within 0.5 eV of the gap. At 300, 600 and 900 K it is still rising at one of those limits."]}, "run_times": {"this_property": ["r²SCAN+SOC single point with band energies, 2 runs (11 atoms, 54 k-points): 15 s (bands at 43 k-points) and 17 s (bands at 46 k-points) on 16 vCPUs (Intel Xeon).", "BoltzTraP2, band interpolation and Boltzmann transport (11 atoms, 18 bands, 49 irreducible k-points): 9 s on 4 vCPUs (AMD EPYC).", "BoltzTraP2, band interpolation and search for valleys (11 atoms, 18 bands, 49 irreducible k-points): 3 s on 4 vCPUs (AMD EPYC).", "Together these used 9.3 vCPU-minutes."]}}